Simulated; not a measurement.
{"formula": "NaCdAs", "space_group": "Pnma", "property": "point defect", "of": {"defect": "Mn on Cd's site"}, "method": {"name": "r²SCAN supercell at one k-point, searched from several starting structures in PBEsol, corrected for its size, and set against HSE06's band edges", "program": "VASP 6.6.1, with our DFT code for the band edges and the permittivity, and pydefect 0.10.1 for the correction", "known_error": "Twenty-nine levels of Ti to Cu, nearly all in tetrahedral semiconductors, were 0.2 eV from measured ones on average, but both in gaps of over 3.5 eV were 0.8 too high; formation energies were 0.5 eV off for Schottky and Frenkel pairs, nearly all in halides, and a like calculation of neutral oxygen vacancies was 0.8 eV off; those tests had no host whose gap r²SCAN closes."}, "notes": ["Charges from +3 to −3 were calculated, in a supercell of 48 atoms whose images lie 11.1 Å apart. There, at one mean-value k-point, away from Γ, VASP relaxed 39 defect structures with PBEsol, and then, with r²SCAN, the best at each charge that the defect held. A relaxation stops, often at its first step in the second functional, once it is predicted to gain under 4 meV more in the first or 8 meV in the second, and that gain is counted. One that runs out of steps may have up to 50 meV left. The size correction (after Kumagai and Oba) uses a static permittivity of 22, from our DFT code's perturbation theory with r²SCAN. That functional gives this crystal a direct gap of only 0.09 eV, so the permittivity is a rough one, from a coarse k-mesh that avoids the points of high symmetry.", "Aligned by the mean electrostatic potential, HSE06's valence-band top lies 0.16 eV below r²SCAN's, and its conduction-band bottom 0.01 eV below r²SCAN's, whose gap is 0.08 eV with the supercell's settings. Unless it is said below, a deep level stays put while those edges move, so its depth changes by that edge's shift.", "Where Mn has a partly filled d or f shell, its levels are less sure, since r²SCAN misplaces such a shell."], "caution": "Some of these results are doubtful; see the notes after them.", "values": {"host_band_gap_eV": 0.23, "stable_charges": [0], "transition_levels": [], "formation_energy_with_fermi_level_at_valence_band_top_eV": {"+2": 0.97, "0": 0.34}, "formation_energy_with_fermi_level_in_mid_gap_eV": 0.34, "growth_for_these_energies": {"favours_the_defect": "most", "chemical_potentials_from_elements_at_0_K_eV": {"Mn": -0.53, "Cd": 0.0}, "in_equilibrium_with": ["solid NaMnAs from the Materials Project"]}, "unpaired_electrons": {"0": 5}}, "structure": {"cell": {"a": 7.549, "b": 4.461, "c": 8.071}, "sites": [["Na", "4c", 0.018, 0.25, 0.1741], ["Cd", "4c", 0.1507, 0.25, 0.5749], ["As", "4c", 0.2782, 0.25, 0.8912]], "relaxed_in": "r²SCAN", "starting_structure": "a measured one from the Crystallography Open Database"}, "ground_state": {"method": "r²SCAN", "program": "our DFT code", "energy_above_hull_meV_per_atom": 0, "magnetic_order": "none"}, "notes_on_the_results": {"notes": ["The defect is neutral at every Fermi level, with no level in the gap. No positive state was found to be stable in the gap (though the crossing (+2/0) lies only 0.32 eV inside the valence band).", "At a charge of 0, with five unpaired electrons and 96% of the atoms' spin on one Mn, it has 4 As at 2.63 to 2.68 Å and 2 Na at 3.26 Å, where Cd had 4 As at 2.73 to 2.82 Å and 2 Na at 3.27 Å.", "With the Fermi level at the valence-band top, the formation energy is 3.39 eV at a charge of +3, 1.80 eV at −1 and 3.58 eV at −2. By these runs those charges are never stable, and in a larger cell the defect may not keep them.", "Elemental Mn is taken as antiferromagnetic, body-centred cubic δ-Mn. That came out below α-Mn, the real form at room temperature, in the collinear magnetic orders that we calculated.", "At a charge of +2, where it isn't stable, the last carriers may be the band's own, which only so small a cell holds near the defect. Only the nearest neighbours are listed, so longer bonds may be left out.", "The remaining notes are on the crystal's structure and ground state.", "Learned potentials relaxed some other structures of this formula and put them higher, and DFT didn't calculate them, so one may still be lower.", "In r²SCAN, a gap as narrow as this crystal's is often half the real one, or less."]}, "run_times": {"this_property": ["Our DFT code, r²SCAN single point (12 atoms, 45 k-points): 13 s on 4 vCPUs (AMD EPYC).", "Our DFT code, HSE06 single point (12 atoms, 54 k-points): 41 s on 16 vCPUs (AMD EPYC).", "Our DFT code, HSE06 single point with band energies, 2 runs (12 atoms, 54 k-points, bands at 4 k-points): 80 to 98 s each on 16 vCPUs (AMD EPYC).", "Our DFT code, r²SCAN single point with band energies (12 atoms, 72 k-points, bands at 4 k-points): 19 s on 4 vCPUs (Intel Xeon).", "Our DFT code, r²SCAN DFPT permittivity and Born charges with their ground state (12 atoms, 45 k-points): 3.4 min on 16 vCPUs (AMD EPYC).", "Our DFT code, r²SCAN DFPT Γ-point phonons with their ground state (12 atoms, 45 k-points): 11 min on 16 vCPUs (AMD EPYC).", "pydefect, finite-size charge corrections, 42 runs: 2 to 4 s each on 4 vCPUs, summing to 1.8 min.", "Its runs, timed or not, include those on the perfect crystal, and any on an element, but not those behind its hull of competing phases."]}}